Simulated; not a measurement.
{"formula": "SrCaNi4Sn2", "space_group": "P-6m2", "property": "relaxed structure and formation energy", "method": {"name": "r²SCAN", "program": "dft", "known_error": "On alloys and other crystals with few anions or none in our tests, it missed measured formation enthalpies by 0.05 eV per atom and volumes by 1.5% on average. Its competing phases and elements may have used any of our builds. Put on one zero, their energies agreed within 0.13 meV per atom in nine of ten, but about one magnetic run in fifty ended in another state."}, "notes": ["A learned potential took the relaxation's first steps, and DFT finished it. No distortion of lower symmetry was looked for, except any that an order of spins or orbitals brings, so the crystal may be unstable against one.", "The values with spin–orbit coupling rest on a further run, with no atom moved. All the others leave it out.", "The hull is built from a list of measured and predicted phases of these elements, in the same method. Most of those were relaxed by a learned potential and then loosely by DFT, which in a few left the potential's cell as it was.", "In our tests the cohesive energies of 22 transition metals missed by 0.4 eV per atom on average, and a compound carries its elements' errors in proportion.", "The states at the Fermi level are averaged over about 0.1 eV.", "A label such as Ni1 counts that element's sites, in the structure's order.", "Our list of phases has no other structure of this formula, so none was compared.", "r²SCAN puts grey tin, the reference for Sn, about 0.1 eV per atom too far below white tin, the metal (against the real difference in Mehl et al., arXiv:2010.07168). So a metal's formation energy can be about 0.1 eV too high for each Sn atom, as our fit to measured intermetallics also finds, with a wide scatter. That changes its energy above the hull only where elemental Sn is a competing phase."], "values": {"formation_energy_eV_per_atom": -0.325, "energy_above_hull_meV_per_atom": 65, "cohesive_energy_eV_per_atom": 3.95, "band_gap_eV": 0.0, "states_at_fermi_level_per_eV_per_atom": 0.57, "unenhanced_sommerfeld_coefficient_mJ_per_K2_per_mol_of_atoms": 1.34, "density_g_per_cm3": 6.03, "volume_Å3_per_atom": 20.64, "magnetic_order": "none", "formation_energy_with_spin_orbit_eV_per_atom": -0.325, "band_gap_with_spin_orbit_eV": 0.0, "states_at_fermi_level_with_spin_orbit_per_eV_per_atom": 0.56, "dimensions_of_bonding": 3, "is_polar": false, "nearest_neighbours_Å": {"Ni–Sn": 2.52, "Ca–Ni": 2.78, "Sr–Ni": 2.98}, "neighbours": {"Sr": "8 Ni (2 at 2.98 and 6 at 3.40 Å, the nearest two 180° apart) and 6 Sn at 3.64 Å", "Ca": "8 Ni (2 at 2.78 and 6 at 3.27 Å, the nearest two 180° apart) and 6 Sn at 3.50 Å", "Ni1": "3 Sn at 2.52 Å, 3 Ni at 2.59 Å, 1 Sr at 2.98 Å and 3 Ca at 3.27 Å", "Ni2": "3 Sn at 2.52 Å, 3 Ni at 2.59 Å, 1 Ca at 2.78 Å and 3 Sr at 3.40 Å", "Sn": "6 Ni at 2.52 Å, 3 Ca at 3.50 Å and 3 Sr at 3.64 Å [distorted icosahedron]"}, "lowest_mixture_of_other_formulas": [{"formula": "CaNi4Sn2", "space_group": "I4/mcm", "share_of_atoms": 0.438, "formation_energy_eV_per_atom": -0.316, "structure_is_from": "the Materials Project"}, {"formula": "Ni", "share_of_atoms": 0.25}, {"formula": "SrCaSn", "space_group": "Pnma", "share_of_atoms": 0.188, "formation_energy_eV_per_atom": -0.808, "structure_is_from": "the Materials Project"}, {"formula": "SrSn", "space_group": "Cmcm", "share_of_atoms": 0.125, "formation_energy_eV_per_atom": -0.795, "structure_is_from": "the Materials Project"}], "energy_above_that_mixture_meV_per_atom": 65}, "structure": {"cell": {"a": 4.331, "c": 10.166}, "sites": [["Sr", "1a", 0, 0, 0], ["Ca", "1d", "1/3", "2/3", 0.5], ["Ni", "2g", 0, 0, 0.2927], ["Ni", "2h", "1/3", "2/3", 0.2262], ["Sn", "2i", "2/3", "1/3", 0.2596]], "relaxed_in": "r²SCAN", "before_relaxation": {"source": "a calculated one from the Open Quantum Materials Database", "space_group": "P-6m2", "cell": {"a": 4.373, "c": 10.005}, "sites": [["Sr", "1a", 0, 0, 0], ["Ca", "1d", "1/3", "2/3", 0.5], ["Ni", "2g", 0, 0, 0.2976], ["Ni", "2h", "1/3", "2/3", 0.2213], ["Sn", "2i", "2/3", "1/3", 0.2588]]}}, "notes_on_the_results": {"notes": ["The formation energy is relative to fcc Sr (ferromagnetic in r²SCAN, unlike the real metal; the moments lower that metal by about 8 meV per Sr atom), fcc Ca, ferromagnetic fcc Ni and grey Sn.", "No lower state came from starting with parallel or opposed spins."]}, "run_times": {"relaxation_and_ground_state": ["The learned potential PET-OMat, first guess at the structure, which DFT may not use (8 atoms): 8 s on 4 vCPUs (AMD EPYC).", "r²SCAN single point, 10 runs: from 12 s (8 atoms, 81 k-points, spin-polarised) to 35 s (16 atoms, 128 k-points, spin-polarised, light settings) on 4 vCPUs (AMD EPYC), summing to 3.4 min.", "r²SCAN single point (16 atoms, 128 k-points, spin-polarised, light settings): 22 s on 16 vCPUs (AMD EPYC).", "r²SCAN relaxation (8 atoms, 324 k-points, 5 steps): 27 s on 4 vCPUs (AMD EPYC).", "r²SCAN relaxation (8 atoms, 720 k-points, 4 steps): 12 s on 16 vCPUs (AMD EPYC).", "r²SCAN single point with band energies (8 atoms, 324 k-points, bands at 128 k-points): 34 s on 4 vCPUs (AMD EPYC).", "r²SCAN single point with density of states (8 atoms, 147 k-points, 1,176-point k-mesh for the density of states): 19 s on 4 vCPUs (AMD EPYC).", "r²SCAN+SOC single point with density of states (8 atoms, 147 k-points, 1,176-point k-mesh for the density of states): 21 s on 16 vCPUs (AMD EPYC).", "Together these used 34 vCPU-minutes."]}}